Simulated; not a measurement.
{"formula": "RbTiIO6", "space_group": "P312", "property": "effective masses", "method": {"name": "r²SCAN without spin–orbit coupling or phonons, as the bare bands' conductivity masses, averaged over each edge's carriers at 300 K", "program": "The DFT code and BoltzTraP2 26.3.1", "known_error": "We have no test on bands as narrow as its holes', whose masses depend strongly on the functional, and whose real carriers often hop as small polarons, while in our tests the electrons' masses of 12 semiconductors were 8% off HSE06's."}, "notes": ["A carrier's mass is the harmonic mean over directions.", "The distance to the next band is the least at one k-point, among the states within 0.1 eV of the edge.", "The remaining notes are on the crystal's structure and ground state.", "The gap in r²SCAN is typically 20 to 30% too narrow, by our tests."], "values": {"electron_mass_mₑ": 0.98, "electron_masses_by_direction_mₑ": {"in the ab plane": 0.68, "along c": 7.5}, "electron_density_of_states_mass_mₑ": 1.3, "effective_density_of_conduction_states_at_300_K_per_cm3": 3.8e+19, "conduction_bottom_at": "Γ", "distance_to_the_next_conduction_band_eV": 1.51, "hole_mass_mₑ": 8.9, "hole_masses_by_direction_mₑ": {"in the ab plane": 7.0, "along c": 20}, "hole_density_of_states_mass_mₑ": 20, "effective_density_of_valence_states_at_300_K_per_cm3": 2.2e+21, "valence_top_at": "L", "distance_to_the_next_valence_band_eV": 0.17}, "structure": {"cell": {"a": 5.178, "c": 6.319}, "sites": [["Rb", "1a", 0, 0, 0], ["Ti", "1d", "1/3", "2/3", 0.5], ["I", "1f", "2/3", "1/3", 0.5], ["O", "6l", 0.3944, 0.0123, 0.6699]], "relaxed_in": "r²SCAN", "starting_structure": "a calculated one, made by putting other elements into a structure from the Materials Project or the Crystallography Open Database and relaxing it with the learned potential PET-OMat"}, "ground_state": {"method": "r²SCAN", "program": "dft", "energy_above_hull_meV_per_atom": 22, "magnetic_order": "none"}, "run_times": {"this_property": ["r²SCAN single point with band energies, 2 runs (9 atoms, 81 k-points): 17 s (bands at 55 k-points) and 19 s (bands at 75 k-points) on 4 vCPUs (Intel Xeon).", "r²SCAN single point with band energies, 3 runs (9 atoms, 81 k-points): from 8 s to 23 s (both of those: bands at 320 k-points) on 16 vCPUs, summing to 45 s.", "BoltzTraP2, band interpolation and Boltzmann transport (9 atoms, 4 bands, 271 irreducible k-points): 7 s on 4 vCPUs (AMD EPYC).", "Together these used 15 vCPU-minutes."]}}